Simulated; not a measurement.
{"formula": "SbH3SO4F6", "space_group": "P-1", "property": "orbital make-up of the electronic states", "method": {"name": "r²SCAN+rVV10, with Löwdin's projections of the states", "program": "our DFT code", "known_error": "In our tests on 61 crystals, our DFT code and VASP agreed within 0.05 eV on a centre and 1 point on a share nine times in ten, but another choice of orbitals often changes a share by 10 to 60% of itself, and typically moves a centre by 0.1 eV, or by 0.3 for an early metal's d and 0.7 for a metal's p."}, "notes": ["Our DFT code projects the states on free atoms' orbitals, made orthogonal by Löwdin's method, and our own script averages over energy, so counts and shares are approximate.", "A shell's centre is the mean energy of the middle 80% of its filled states, over all its element's atoms, and its marks are the means around their 10% and 90% points. Its count includes its share of the bonds, so a formally empty shell has one too.", "Energies are from the valence-band top, and states are counted down to −12 eV, or −17 for Sb 5s. A shell may have gaps between its marks, so its centre is a mean and needn't be a level. Weight in a distant band can pull a mark far out, and the centre too.", "The shares of the highest filled and the lowest empty state are means over any states that are degenerate with them. Those within 0.3 eV can differ, since a flatter band nearby can outweigh that state.", "The rest of the states lies in shells that aren't named, such as most elements' outer s, or in no orbital, as between the atoms.", "These states are calculated without spin–orbit coupling, which would split Sb 5p.", "The remaining notes are on the crystal's structure and ground state.", "In a crystal of molecules, the gap in r²SCAN+rVV10 was typically 35 to 45% narrower than by G₀W₀ in our tests."], "caution": "Some of these results are doubtful; see the notes after them.", "structure": {"cell": {"a": 4.958, "b": 7.676, "c": 9.418, "alpha": 87.33, "beta": 74.43, "gamma": 88.75}, "sites": [["Sb", "2i", 0.163, 0.2496, 0.3233], ["H", "2i", 0.1682, 0.0151, 0.8358], ["H", "2i", 0.1756, 0.4712, 0.8452], ["H", "2i", 0.4273, 0.7231, 0.4126], ["S", "2i", 0.4219, 0.24, 0.8187], ["O", "2i", 0.1948, 0.113, 0.8978], ["O", "2i", 0.3063, 0.8001, 0.1698], ["O", "2i", 0.3188, 0.4118, 0.8895], ["O", "2i", 0.3895, 0.2524, 0.6619], ["F", "2i", 0.0462, 0.4508, 0.2256], ["F", "2i", 0.12, 0.8776, 0.7306], ["F", "2i", 0.1106, 0.6898, 0.5012], ["F", "2i", 0.2724, 0.0518, 0.4186], ["F", "2i", 0.4249, 0.3894, 0.3762], ["F", "2i", 0.4213, 0.1966, 0.1445]], "relaxed_in": "r²SCAN+rVV10", "starting_structure": "a measured one, of the deuterated compound, from the Crystallography Open Database"}, "values": {"filled_shells": {"Sb 5s": {"electrons_per_atom": 0.6, "centre_eV": -7.37, "lower_mark_eV": -8.2, "upper_mark_eV": -6.7}, "Sb 5p": {"electrons_per_atom": 0.8, "centre_eV": -4.17, "lower_mark_eV": -4.9, "upper_mark_eV": -2.6}, "H 1s": {"electrons_per_atom": 0.4, "centre_eV": -7.96, "lower_mark_eV": -10.5, "upper_mark_eV": -3.7}, "S 3p": {"electrons_per_atom": 1.4, "centre_eV": -6.41, "lower_mark_eV": -8.8, "upper_mark_eV": -2.6}, "O 2p": {"electrons_per_atom": 4.8, "centre_eV": -2.93, "lower_mark_eV": -8.3, "upper_mark_eV": -0.2}, "F 2p": {"electrons_per_atom": 5.6, "centre_eV": -2.11, "lower_mark_eV": -4.7, "upper_mark_eV": -1.0}}, "shares_within_0.3_eV_of_the_valence_band_top_percent": {"O 2p": 94, "F 2p": 3, "S 3p": 1, "the rest": 2}, "shares_within_0.3_eV_of_the_conduction_band_bottom_percent": {"Sb 5s": 49, "F 2p": 30, "H 1s": 8, "O 2p": 2, "Sb 5p": 1, "the rest": 10}, "shares_of_the_highest_filled_state_percent": {"O 2p": 94, "F 2p": 3, "S 3p": 1, "the rest": 2}, "shares_of_the_lowest_empty_state_percent": {"Sb 5s": 47, "F 2p": 28, "H 1s": 11, "O 2p": 2, "the rest": 12}}, "ground_state": {"method": "r²SCAN+rVV10", "program": "our DFT code", "energy_above_hull_meV_per_atom": 0, "magnetic_order": "none"}, "notes_on_the_results": {"notes": ["What a shell has below the lowest energy that is counted, as in the 2s bands of N, O and F, is left out, so its count can be short. That limit may run through a band here, so the marks and centres of H 1s may depend on it.", "The remaining notes are on the crystal's structure and ground state.", "Its volume ends 7% smaller than in the measured structure from which it began. The calculation leaves out thermal and zero-point expansion."]}, "run_times": {"this_property": ["Our DFT code, r²SCAN+rVV10 single point with density of states (30 atoms, 72 k-points, 576-point k-mesh for the density of states): 85 s on 16 vCPUs (AMD EPYC)."]}}